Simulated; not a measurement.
{"formula": "BaPdO3", "space_group": "P6_3mc", "property": "Seebeck coefficient against doping and temperature", "of": {"carriers": "holes"}, "method": {"name": "Boltzmann equation at a constant relaxation time, on r²SCAN's bands with spin–orbit coupling", "program": "The DFT code and BoltzTraP2 26.3.1", "known_error": "In our only tests with gaps over 1 eV in r²SCAN, on three oxides and TiCoSb, whose gaps reach 2.2 eV, it fell short of all 14 measured coefficients, typically by a third."}, "notes": ["BoltzTraP2 interpolated the bands from 72 k-points that symmetry leaves distinct, and misses further points near the edges by about 6 meV.", "Each mass is that of one parabolic band with as many holes and the same conductivity or Seebeck coefficient.", "The values without an axis are for grains of all orientations side by side.", "While one sign of carrier conducts, the coefficient depends on how the relaxation time changes with energy, and not on its length. The second set of values has scattering in proportion to the density of states, which in doped crystals missed measurements by more, nearly always falling short, and sometimes had the wrong sign.", "Doping only moves the Fermi level in the static crystal's bands, which is crude at 10²¹ per cm³. Phonon drag and polarons are left out, and whether the crystal can be so doped or so heated isn't calculated.", "The remaining notes are on the crystal's structure and ground state.", "In our tests on compounds of Rh, Ir, Pd, Pt or Au with oxygen or a halogen, the gap in r²SCAN was typically 30 to 50% narrower than HSE06's, which may itself be too wide."], "caution": "Some of these results are doubtful; see the notes after them.", "structure": {"cell": {"a": 5.72, "c": 5.326}, "sites": [["Ba", "2b", "1/3", "2/3", 0], ["Pd", "2a", 0, 0, 0.1528], ["O", "6c", 0.1525, 0.8475, 0.401]], "relaxed_in": "r²SCAN", "starting_structure": "a calculated one from the Open Quantum Materials Database"}, "values": {"net_doping_per_cm3": [1e+18, 1e+19, 1e+20, 1e+21], "seebeck_coefficient_microvolt_per_K": {"300 K": [767, 569, 370, 169], "600 K": [817, 618, 420, 220], "900 K": [846, 647, 449, 250]}, "seebeck_coefficient_with_scattering_by_density_of_states_microvolt_per_K": {"300 K": [780, 581, 383, 184], "600 K": [831, 632, 434, 234], "900 K": [852, 653, 455, 254]}, "seebeck_coefficient_by_axis_microvolt_per_K": {"a": {"300 K": [748, 549, 350, 148], "600 K": [795, 597, 398, 199], "900 K": [824, 626, 428, 229]}, "c": {"300 K": [773, 574, 376, 175], "600 K": [822, 623, 425, 225], "900 K": [850, 651, 453, 253]}}, "conductivity_over_relaxation_time_1e18_per_ohm_m_s": {"300 K": [0.0067, 0.067, 0.67, 6.6], "600 K": [0.0064, 0.064, 0.63, 6.3], "900 K": [0.0061, 0.061, 0.61, 6.1]}, "conductivity_over_relaxation_time_by_axis_1e18_per_ohm_m_s": {"a": {"300 K": [0.0022, 0.022, 0.21, 2.0], "600 K": [0.0017, 0.017, 0.17, 1.6], "900 K": [0.0015, 0.015, 0.15, 1.4]}, "c": {"300 K": [0.016, 0.16, 1.6, 16], "600 K": [0.016, 0.16, 1.6, 16], "900 K": [0.015, 0.15, 1.5, 15]}}, "undoped_seebeck_coefficient_microvolt_per_K": {"900 K": 161}, "undoped_seebeck_coefficient_with_scattering_by_density_of_states_microvolt_per_K": {"900 K": 409}, "undoped_seebeck_coefficient_by_axis_microvolt_per_K": {"a": {"900 K": -484}, "c": {"900 K": 444}}, "undoped_conductivity_over_relaxation_time_1e18_per_ohm_m_s": {"900 K": 0.00013}, "undoped_conductivity_over_relaxation_time_by_axis_1e18_per_ohm_m_s": {"a": {"900 K": 5.8e-05}, "c": {"900 K": 0.00027}}, "undoped_carriers_of_each_sign_per_cm3": {"900 K": 1.2e+16}, "fermi_level_below_the_valence_band_top_eV": {"300 K": [-0.18, -0.12, -0.06, 0.01], "600 K": [-0.4, -0.28, -0.16, -0.02], "900 K": [-0.62, -0.44, -0.26, -0.07]}, "conductivity_mass_in_electron_masses": {"300 K": [4.2, 4.2, 4.2, 4.3], "600 K": [4.4, 4.4, 4.4, 4.5], "900 K": [4.6, 4.6, 4.6, 4.6]}, "seebeck_mass_in_electron_masses": {"300 K": [8.3, 8.3, 8.2, 7.3], "600 K": [6.1, 6.1, 6.1, 5.7], "900 K": [5.1, 5.1, 5.1, 4.9]}, "highest_power_factor_over_relaxation_time_1e10_W_per_m_K2_s": {"300 K": 19, "600 K": 30, "900 K": 38}, "doping_at_that_power_factor_per_cm3": {"300 K": 9e+20, "600 K": 1e+21, "900 K": 1e+21}, "seebeck_coefficient_at_that_power_factor_microvolt_per_K": {"300 K": 180, "600 K": 220, "900 K": 250}, "gap_of_these_bands_eV": 1.94}, "ground_state": {"method": "r²SCAN", "program": "dft", "energy_above_hull_meV_per_atom": 16, "magnetic_order": "none"}, "notes_on_the_results": {"notes": ["The bands have a gap of 1.94 eV, against a gap of 1.94 eV without spin–orbit coupling.", "Within 0.3 eV of their top, the valence bands have maxima at M (one valley), at Γ (one valley, 0.07 eV lower) and at K (2 valleys, in one spin–orbit branch, 0.29 eV lower). Valleys with a barrier of under 15 meV between them count as one. Where the coupling parts the spins, a valley that is named for a point may lie beside it.", "The undoped values hang on the gap, and the coefficient above all on the assumption that electrons and holes have the same relaxation time. At 900 K they hold only for a perfect crystal, since a real one's defects can outnumber so few carriers. At 900 K the coefficient can be tens of μV/K off, since the sums count no state over 18 kT from the Fermi level. At 300 and 600 K the gap is too wide for the sums to give them.", "The highest power factor is sought among the dopings of 10¹⁷ to 10²¹ per cm³ that give the coefficient the carriers' own sign, and leave the Fermi level within 0.5 eV of the gap. At 600 and 900 K it is still rising at one of those limits.", "The remaining notes are on the crystal's structure and ground state.", "The crystal lies 16 meV per atom above another structure of this formula, one built by analogy with a form of BaMnO₃, in space group P6_3cm."]}, "run_times": {"this_property": ["r²SCAN+SOC single point with band energies, 2 runs (10 atoms, 80 k-points): 6 s (bands at 32 k-points) and 36 s (bands at 80 k-points) on 16 vCPUs.", "BoltzTraP2, band interpolation and Boltzmann transport (10 atoms, 24 bands, 72 irreducible k-points): 8 s on 4 vCPUs (Intel Xeon).", "BoltzTraP2, band interpolation and search for valleys (10 atoms, 24 bands, 72 irreducible k-points): 2 s on 4 vCPUs (Intel Xeon).", "Together these used 12 vCPU-minutes."]}}